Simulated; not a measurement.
{"property": "XPS core-level shifts at a defect", "host": "bixbyite Y₂O₃", "formula": "Y2O3", "space_group": "Ia-3", "defect": "F on a site of O next to Ge on a site of Y", "symbol": "F_O–Ge_Y(+2)", "charge": 2, "series": ["Core-level shifts of F in bixbyite Y₂O₃", "Core-level shifts of Ge in bixbyite Y₂O₃", "Core-level shifts of the host's atoms around a guest on a site of O next to Ge on a site of Y in bixbyite Y₂O₃"], "method": "Every value is calculated by DFT, and not measured, in the plane-wave PAW program VASP 6.6.1. The cell has 160 sites, on a lattice from r²SCAN in our DFT code, with one mean-value k-point, a cutoff of 410 eV, a finer grid for the density than usual and the PAW files F, Ge_d_GW, O and Y_sv. The start is the lowest state of this charge in an earlier search of many sites, shapes and spins, in r²SCAN and HSE06. Its relaxation is in the meta-GGA r²SCAN, as a closed shell. That state's bonds, charges and core levels are used to choose at most three atoms, within 5.5 Å of the defect. On that structure, r²SCAN, the screened hybrid HSE06 and the GGA PBEsol give each one's binding energy as the difference of two total energies (ΔSCF), without and with a whole core hole. Its electron leaves the cell, the valence electrons relax, and the atoms and the other core electrons are held. The hole has no spin, and there is no spin–orbit coupling. Such an energy holds a constant of the PAW file, so only its shift is given, from a reference in the same supercell. Our own code aligns each cell with the perfect one by its far atoms' core levels, and takes out the potential of a charged defect's images, as Kumagai and Oba's point charges (Phys. Rev. B 89, 195205) in the crystal's calculated static permittivity. Bader charges are from critic2, with the smooth valence density summed in the whole density's basins, so they can differ from all-electron ones. The warm-ups start from neutral atoms' density, which in a charged cell draws a harmless warning from VASP's mixer (BRMIX).", "definitions": "A positive shift is to a higher binding energy. It's that between two peaks of one sample, with one Fermi level, in the limit of few defects. A defect that moves the Fermi level also moves all the peaks together, which isn't counted. A charged defect's own potential is counted, with no screening by free carriers or by a nearby defect of the other sign. The initial-state part is from the Kohn–Sham core level in the ground state, and the screening part is the rest, which is negative where the electrons screen the hole better than at the reference. The final state is the one that an SCF with a closed shell reached, and there are no satellites, widths or intensities. Few atoms lie beside a dilute defect, so a shift doesn't show that its peak could be seen. A small v is a vacancy.", "lab_check": "This method missed its lab check, whose mark was a mean miss of 25%. On 36 shifts of a host's atom with one or two known bonds changed, r²SCAN's mean miss was 0.63 eV, or 56% of the measured shifts' mean size (59% in HSE06 and 52% in PBEsol). Of the 34 that were measured at 0.3 eV or more, it gave 33 the right sign and 1 almost no shift, but it gave the smaller shift of Si–H in silicon the wrong sign. All are lines of O, C, Si, Ge or As, so no metal's line was checked, and none was measured at a lone defect in a bulk crystal. They are of the same bond at a surface, at an interface or in a film, where its strain, screening and charge differ. Our shift was too large in 13 of the 14 where our defect was charged (mostly O–H), and too small in 15 of the 22 where it was neutral. On 6 shifts between two forms of a guest, mostly in heavily doped or implanted samples, r²SCAN's mean miss was 2.55 eV (89%), with every sign right. Most of that miss is from two shifts in SiO₂ between forms of opposite charge, which it made about 2.5 times too large.", "known_error": "In our tests in r²SCAN, a cell about twice as large moved 35 shifts at 16 charged defects by a mean 0.02 eV (1.5% of their mean size) and at most 0.08, and 12 shifts at 6 neutral ones by a mean 0.04 eV (6%) and at most 0.15, at a deep defect in silicon. A cutoff of 600 eV with harder PAW files for the light elements moved 20 shifts by a mean 0.01 eV (0.7%). Like atoms' core levels in the perfect cells differ by up to 0.04 eV, and mostly by under 0.01, so a shift of under 0.1 eV means little. Searching 61 defects again, with three times the random moves, found a lower state at 7 of their 183 stable charges (4%).", "lines": [{"line": "F 1s", "atom": "F1", "which": "the defect's own F", "neighbours_in_r²SCAN": "3 Y at 2.26 to 2.32 Å, 4 O at 2.77 to 2.91 Å and 1 Ge at 2.89 Å", "Bader_charge_in_r²SCAN_e": -0.85, "against": "the line of F_O(+1) in the same crystal", "shift_eV": {"r²SCAN": -0.21, "HSE06": -0.21, "PBEsol": -0.19}, "agreement_between_methods": "The three methods agree on the sign. They span 0.02 eV, or 10% of their mean size.", "parts_in_r²SCAN_eV": {"initial_state": -0.23, "screening": 0.02}, "alignment_and_images_included_in_r²SCAN_eV": 0.2, "reference_sites_in_r²SCAN": [{"neighbours": "4 Y at 2.35 to 2.48 Å and 5 O at 2.87 to 3.02 Å", "Bader_charge_e": -0.86}]}, {"line": "Ge 2p", "atom": "Ge2", "which": "the defect's own Ge", "neighbours_in_r²SCAN": "4 O at 1.80 to 1.83 Å", "Bader_charge_in_r²SCAN_e": 2.39, "against": "the line of Ge_Y(+1) in the same crystal", "shift_eV": {"r²SCAN": 0.27, "HSE06": 0.28, "PBEsol": 0.26}, "agreement_between_methods": "The three methods agree on the sign. They span 0.02 eV, or 7% of their mean size.", "parts_in_r²SCAN_eV": {"initial_state": 0.25, "screening": 0.02}, "alignment_and_images_included_in_r²SCAN_eV": 0.22, "reference_sites_in_r²SCAN": [{"neighbours": "4 O at 1.82 Å", "Bader_charge_e": 2.39}]}, {"line": "O 1s", "atom": "O3", "which": "the O whose bonds the defect changes most, or one of several such, which is on or near a site of its own, 1.8 Å from the nearest part of the defect", "neighbours_in_r²SCAN": "1 Ge at 1.80 Å and 3 Y at 2.41 to 2.46 Å", "Bader_charge_in_r²SCAN_e": -1.4, "against": "the line of O in the perfect crystal", "shift_eV": {"r²SCAN": 1.68, "HSE06": 1.73, "PBEsol": 1.57}, "agreement_between_methods": "The three methods agree on the sign. They span 0.16 eV, or 10% of their mean size.", "parts_in_r²SCAN_eV": {"initial_state": 1.57, "screening": 0.11}, "alignment_and_images_included_in_r²SCAN_eV": 0.42, "reference_sites_in_r²SCAN": [{"neighbours": "4 Y at 2.25 to 2.33 Å", "Bader_charge_e": -1.47}]}], "structure_in_r²SCAN": {"shape": "One F lies 0.38 Å from a 4-fold site of O, with 3 Y at 2.26 to 2.32 Å, 4 O at 2.77 to 2.91 Å and 1 Ge at 2.89 Å. One Ge lies on a 6-fold site of Y, with 4 O at 1.80 to 1.83 Å. Those two atoms are 2.89 Å apart. The site of Y that holds Ge is of kind 2 of 2, which has 6 O at 2.25 to 2.33 Å in the perfect crystal.", "largest_force_eV_per_Å": 0.03, "triplet_above_the_closed_shell_at_this_structure_and_k_point_eV": 4.44, "nearest_and_most_shifted_atoms": {"columns": "atom, x, y and z (Å from the defect's middle), Bader charge (e), and initial-state shift (eV; F 1s, Ge 2p, O 1s and Y 3d) from its own site in the perfect crystal, or for one of the defect's own atoms from its reference", "rows": ["F1 -0.855 -0.884 0.757 -0.85 -0.23", "Ge2 0.856 0.885 -0.757 +2.39 +0.25", "O3 2.044 1.804 -1.752 -1.40 +1.57", "O4 0.002 -0.285 -1.858 -1.38 +1.57", "O5 -0.008 1.889 0.494 -1.38 +1.57", "O6 1.974 -0.111 0.299 -1.41 +1.51", "Y7 -1.765 -1.828 -1.088 +2.21 +0.81", "Y8 0.975 -1.488 1.991 +2.22 +0.78", "Y9 -1.749 0.882 1.961 +2.23 +0.95", "O10 -0.757 2.500 -2.165 -1.43 +0.07", "O11 -0.329 -0.172 3.378 -1.47 +0.54", "O12 -2.759 -2.939 0.519 -1.45 +0.51", "O13 -0.216 -3.060 2.961 -1.46 +0.49", "O14 -3.187 -0.493 2.929 -1.46 +0.55", "O15 -3.049 -0.191 -1.894 -1.47 +0.53", "Y16 0.891 3.198 -3.420 +2.20 +0.29", "Y17 0.978 -2.139 -3.375 +2.20 +0.79"]}, "references": {"F_O(+1)": "One F lies on a 4-fold site of O, with 4 Y at 2.35 to 2.48 Å and 5 O at 2.87 to 3.02 Å.", "Ge_Y(+1)": "One Ge lies on a 6-fold site of Y, with 4 O at 1.82 Å. The site of Y that holds Ge is of kind 2 of 2, which has 6 O at 2.25 to 2.33 Å in the perfect crystal."}, "primitive_cell_Å": ["5.3045 5.3045 5.3045", "5.3045 -5.3045 -5.3045", "-5.3045 5.3045 -5.3045"], "supercell_matrix": [[-1, 1, 0], [0, -1, 1], [1, 2, 1]], "nearest_image_Å": 15}, "run_times": ["r²SCAN relaxation in VASP, with core levels and a triplet's single point, 3 runs (160 atoms): 1,073 to 2,403 s each on 16 vCPUs (AMD EPYC).", "r²SCAN relaxation of the perfect cell in VASP, with core levels (160 atoms): 748 s on 16 vCPUs (AMD EPYC).", "r²SCAN single point in VASP, and its Bader charges in critic2, 4 runs (160 atoms): 571 to 1,003 s each on 16 vCPUs (AMD EPYC, Intel Xeon).", "r²SCAN single points without a core hole and with each, in VASP, from a semilocal warm-up, 4 runs (160 atoms): 903 to 1,641 s each on 16 vCPUs (AMD EPYC, Intel Xeon).", "HSE06 single point without a core hole, in VASP, from a semilocal warm-up, 4 runs (160 atoms): 2,446 to 5,679 s each on 16 vCPUs (AMD EPYC, Intel Xeon).", "HSE06 single point with a core hole, in VASP, from a semilocal warm-up, 6 runs (160 atoms): 2,953 to 4,735 s each on 16 vCPUs (AMD EPYC, Intel Xeon).", "PBEsol single points without a core hole and with each, in VASP, from a semilocal warm-up, 4 runs (160 atoms): 345 to 681 s each on 16 vCPUs (AMD EPYC).", "PBEsol single point without a core hole, in VASP, from a semilocal warm-up (160 atoms): 372 s on 16 vCPUs (AMD EPYC)."]}